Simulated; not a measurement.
{"formula": "LiMg2TcN4", "space_group": "Pmn2_1", "property": "band gap", "method": {"name": "HSE06, without phonons or spin–orbit coupling, but for the values that name the coupling", "program": "dft", "known_error": "In our tests on 150 semiconductors to which it gave 1 to 4 eV, HSE06 missed the measured gap by 0.3 eV on average, and was up to about 1 eV too narrow in ionic ones."}, "notes": ["HSE06's band edges were sought on its k-mesh, at points where the ground state's bands lie at or near their edges, and where its own levels pointed to a narrower gap. So a place that symmetry doesn't fix is usually taken from those bands, and is only rough.", "Coordinates of k are in the reciprocal axes of the conventional cell."], "structure": {"cell": {"a": 6.761, "b": 5.672, "c": 5.216}, "sites": [["Li", "2a", 0, 0.158, 0], ["Mg", "4b", 0.2468, 0.3242, 0.4978], ["Tc", "2a", 0, 0.8261, 0.489], ["N", "2a", 0, 0.129, 0.5933], ["N", "2a", 0, 0.8184, 0.1459], ["N", "4b", 0.2206, 0.6778, 0.5984]], "relaxed_in": "r²SCAN", "starting_structure": "a calculated one from the Alexandria database"}, "values": {"band_gap_eV": 3.18, "gap_type": "indirect", "valence_top_at": "zone-boundary point k = (0.5, 0, 0.5)", "conduction_bottom_at": "zone-boundary point k = (0.5, 0.5, 0.5)", "least_direct_gap_eV": 3.26, "least_direct_gap_at": "near k = (0.5, 0.33, 0.43)", "band_gap_with_spin_orbit_eV": 3.17}, "ground_state": {"method": "r²SCAN", "program": "dft", "energy_above_hull_meV_per_atom": 0, "band_gap_eV": 2.45, "magnetic_order": "none"}, "notes_on_the_results": {"notes": ["The gap with spin–orbit coupling is HSE06's, less the 0.01 eV that the coupling takes from the gap in r²SCAN on this structure."]}, "run_times": {"this_property": ["HSE06 single point with band energies (16 atoms, 54 k-points, bands at 8 k-points): 42 s on 16 vCPUs (Intel Xeon).", "r²SCAN+SOC single point with band energies (16 atoms, 48 k-points, with a search for the band edges over many further k-points): 60 s on 16 vCPUs (Intel Xeon).", "Together these used 27 vCPU-minutes.", "Of these, the runs added for a study of the band edges with spin–orbit coupling (methods run: r²SCAN+SOC) used 16 vCPU-minutes.", "A calculation may also rest on runs that weren't added for it."]}}